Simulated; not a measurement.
{"step": "SiI3* → SiI2* + I*", "face": "Cu(111)", "about": "Part of a network of reactions for the thermal atomic layer deposition of Cu on itself. The slab was cut from the crystal at rev-vdW-DF2's lattice (a = 3.608 Å), and is 6.2 Å thick, with its lowest 50% of atoms held. In rev-vdW-DF2's tests of this slab with Cl, CO and an adatom, a finer k-mesh than the energies' moved an energy of adsorption by up to 0.02 eV (1.4%), a wider cell (where the site was the same) by 0.03 eV (2.2%), and more held layers by 0.04 eV (3.0%), where the percentages are of those energies' mean size.", "method": "Plane-wave PAW DFT in our DFT code. rev-vdW-DF2 made the structures and vibrations, from starts that learned potentials proposed, and r²SCAN+rVV10, optB88-vdW and RPBE are single points on those structures. optB88-vdW is close kin to rev-vdW-DF2, so their agreement shows little, and RPBE has no dispersion, so it binds large fragments too weakly. A star marks what is adsorbed. Each fragment is alone in its cell on a clean face, where a film that grows is crowded and rough. Energies are electronic, with no zero-point energy unless they say so. The slab is Cu64, with its lowest 32 atoms held, in a cell of 0.90 nm² by 22.5 Å, with a dipole correction. Its k-mesh is 2×2 shifted for structures and 4×4 shifted for energies, which are extrapolated from a Gaussian smearing of 0.2 eV. Each energy had a search for lower electronic states. rev-vdW-DF2's also tested for a magnet, and the other methods have spin only where it found one. Wavenumbers are with the slab held still, so by the reduced mass the stretch of a bond to one of its atoms is too low, by up to about half where that atom is much the lighter. Reactants and products are each at their lowest found, and apart, from runs that aren't among those timed here. Atoms count as bonded within 1.22 times the sum of their covalent radii plus 0.1 Å, and hollows of different stacking aren't told apart.", "search": "The learned potential PET-MAD began 18 scans and 40 guesses with the bonds half made, and refined the lowest, which it also tried at 24 other places. Another learned potential climbed from 32 copies of the lowest tops. DFT tried 3 of the lowest paths, and a lower one may exist. Moves between sites and conformers are taken to be faster than the step. One calculator jumped between all these structures, which is the likely cause of any warning on its trajectory's energy.", "known_errors": ["Against 15 barriers of small molecules on Ru, Rh, Ir and NiAl, derived from measurements (three are those of functionals that match molecular beams, one of them RPBE), the mean absolute error was 0.41 eV (46% of the mean size) in rev-vdW-DF2, 0.50 (55%) in r²SCAN+rVV10, 0.35 (39%) in optB88-vdW and 0.16 (18%) in RPBE. On average rev-vdW-DF2 put the 7 from the gas 0.56 eV (77%) too low, the 5 splittings on the surface 0.29 eV (31%) too low and the 3 recombinations 0.28 eV (22%) too high. In rev-vdW-DF2, 29 differences between them of over 0.2 eV (0.87 on average) were 58% off, and 86% had the right sign. So rev-vdW-DF2 missed our pass mark (0.2 eV and 25%, with differences under 50% off and 85% right in sign). RPBE met it. Trends between faces are barely tested. No measured case had a halogen, a precursor or a large ligand, or was on Mo or a silicide.", "A random 162 steps were searched again on PET-MAD alone, about three times as hard and from another seed. In rev-vdW-DF2 its top was over 0.1 eV lower (about 14% of a typical barrier) in 24, and that much higher in 11. Only 10 of the lower ones were converged saddles that lead to the products, and those were at most 0.5 eV lower.", "As a test of the program alone, VASP made r²SCAN+rVV10 single points on the same structures for 1099 steps of smaller fragments without spin. Its barriers differed from our DFT code's by a mean 0.004 eV (0.6% of their mean size), and by at most 0.03."], "outcome": "On the lowest proposed path DFT couldn't converge this step's saddle, so the barrier is only an estimate, which may be too high or too low. The top is no stationary point: DFT relaxed it with its reacting coordinates held where PET-MAD's path was highest, and with springs on any other bond within the adsorbate that was about to part. ", "reaction_energy_eV": {"rev-vdW-DF2": -0.37, "r²SCAN+rVV10": -0.58, "optB88-vdW": -0.33, "RPBE": -0.5, "range": "0.25 eV, 56% of their mean size (0.25 eV without RPBE)", "signs": "agree"}, "in_rev-vdW-DF2": {"apart": {"SiI3*": "I to 1 Cu (×3); Si to 3 Cu", "I*": "I to 3 Cu", "SiI2*": "I to 1 Cu; Si to 3 Cu"}, "at_the_top": {"bonds_to_the_slab_Å": {"I1–Cu(s)": [2.84], "Si2–Cu(s)": [2.4, 2.45, 2.46], "I3–Cu(s)": [2.81], "I4–Cu(s)": [2.89]}, "own_bonds_Å": {"I1–Si2": 2.65, "Si2–I3": 2.67, "Si2–I4": 2.63}, "bader_charge_e": -0.16, "bader_charges_e": {"I1": -0.29, "Si2": 0.73, "I3": -0.29, "I4": -0.31}, "work_function_eV": {"clean": 5.02, "with_it": 4.76}, "d_band_centre_of_the_bonded_atoms_when_clean_eV": -2.44, "largest_move_of_a_slab_atom_Å": 0.11, "wavenumbers_cm-1": "9 20 22 23 34 38 42 43 90 227 241 276", "structure_Å": "I1 0.00 0.00 2.88; Si2 0.15 2.44 1.87; I3 -1.95 3.73 2.87; I4 2.28 3.56 2.95; Cu(s) 0.14 -0.59 0.10; Cu(s) -1.14 1.64 -0.06; Cu(s) 1.43 1.64 -0.06; Cu(s) 0.15 3.86 -0.07; Cu(s) -2.43 3.86 0.10; Cu(s) 2.72 3.87 0.10"}}, "notes": ["Another path has a saddle in rev-vdW-DF2, at +0.78 eV from this top.", "Past the top further bonds part, to give SiI* + 2 I*, so the path doesn't end at the equation's products, and any backward rate follows only from detailed balance."], "run_times": ["a search for a fragment's poses with the learned potential PET-MAD (68 atoms): 480 s on 16 vCPUs (AMD EPYC).", "a search for a step's saddles with the learned potential PET-MAD (68 atoms): 998 s on 16 vCPUs (AMD EPYC).", "rev-vdW-DF2 search for a saddle and its ends in our DFT code, with the learned potential PET-MAD choosing the steps, 2 runs (68 atoms): 367 to 2,533 s each on 16 vCPUs (Intel Xeon).", "rev-vdW-DF2 relaxation of a slab in our DFT code (64 atoms): 33 s on 16 vCPUs (AMD EPYC).", "rev-vdW-DF2 single point on a slab in our DFT code, with a search for lower electronic states, 3 runs (64 to 68 atoms): 61 to 835 s each on 16 vCPUs (AMD EPYC, Intel Xeon).", "r²SCAN+rVV10 single point on a slab in our DFT code, with a search for lower electronic states, 2 runs (64 to 68 atoms): 156 to 295 s each on 16 vCPUs (AMD EPYC, Intel Xeon).", "optB88-vdW single point on a slab in our DFT code, with a search for lower electronic states, 2 runs (64 to 68 atoms): 51 to 121 s each on 16 vCPUs (AMD EPYC, Intel Xeon).", "RPBE single point on a slab in our DFT code, with a search for lower electronic states, 2 runs (64 to 68 atoms): 42 to 60 s each on 16 vCPUs (AMD EPYC).", "searches for saddles and their ends with a learned potential, and not DFT (68 atoms): 14 s on one shared H100.", "rev-vdW-DF2 force constants of an adsorbate by finite differences in our DFT code (68 atoms): 765 s on 16 vCPUs (Intel Xeon)."]}